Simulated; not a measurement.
{"formula": "ZnF3", "space_group": "R-3c", "property": "orbital make-up of the electronic states", "method": {"name": "r²SCAN, with Löwdin's projections of the states", "program": "our DFT code", "known_error": "In our tests on 61 crystals, our DFT code and VASP agreed within 0.05 eV on a centre and 1 point on a share nine times in ten, but another choice of orbitals often changes a share by 10 to 60% of itself, and typically moves a centre by 0.1 eV, or by 0.3 for an early metal's d and 0.7 for a metal's p."}, "notes": ["Our DFT code projects the states on free atoms' orbitals, made orthogonal by Löwdin's method, and our own script averages over energy, so counts and shares are approximate.", "A shell's centre is the mean energy of the middle 80% of its filled states, over all its element's atoms, and its marks are the means around their 10% and 90% points. Its count includes its share of the bonds, so a formally empty shell has one too.", "What a shell has below the lowest energy that is counted, as in the 2s bands of N, O and F, is left out, so its count can be short.", "In our tests against measurement (in arXiv:1505.05245 and arXiv:2007.11150), r²SCAN put the d states of Zn and Cd 1.6 to 3.2 eV too high.", "Energies are from the Fermi level, and states are counted down to −12 eV, or −17 for Zn 3d. A shell may have gaps between its marks, so its centre is a mean and needn't be a level. Weight in a distant band can pull a mark far out, and the centre too.", "Densities of states are of both spins, and are converged to about 5%, except beside narrow peaks and in dips. Those at the Fermi level are averaged over about 0.1 eV, so beside a steep edge they take in its tail.", "The rest of the states lies in shells that aren't named, such as most elements' outer s, or in no orbital, as between the atoms. Most metals' empty p shells aren't projected on, so their neighbours' counts and shares take in part of that weight.", "The remaining notes are on the crystal's structure and ground state.", "Without a U, r²SCAN can turn an insulating oxide or halide with moments into a metal.", "r²SCAN can give a metal moments that are too large, or that the real one lacks, and can choose the wrong order."], "caution": "The crystal's structure or ground state is in some doubt; see the notes after the results.", "values": {"filled_shells": {"Zn 3d": {"electrons_per_atom": 9.7, "centre_eV": -4.54, "lower_mark_eV": -5.8, "upper_mark_eV": -1.8}, "F 2p": {"electrons_per_atom": 5.6, "centre_eV": -1.94, "lower_mark_eV": -5.1, "upper_mark_eV": -0.6}}, "states_at_the_fermi_level_per_eV_per_atom": 0.27, "mean_states_per_eV_per_atom_in_ranges_from_the_fermi_level": {"−1.5 to 0 eV": 1.47, "−0.3 to 0 eV": 0.54, "0 to 0.3 eV": 0.3, "0 to 1.5 eV": 0.17}, "shares_at_the_fermi_level_percent": {"F 2p": 77, "Zn 3d": 22, "the rest": 1}, "states_at_the_fermi_level_per_eV_per_atom_of_its_element": {"Zn 3d": 0.24, "F 2p": 0.28}}, "structure": {"cell": {"a": 4.981, "c": 13.294}, "sites": [["Zn", "6b", 0, 0, 0], ["F", "18e", 0.3745, 0, 0.25]], "relaxed_in": "r²SCAN", "starting_structure": "a calculated one from the Alexandria database"}, "ground_state": {"method": "r²SCAN", "program": "our DFT code", "energy_above_hull_meV_per_atom": 101, "magnetic_order": "ferromagnetic"}, "notes_on_the_results": {"notes": ["Within 1.5 eV of the Fermi level the density of states, per eV and atom and averaged over about 0.1 eV, is highest (2.73) at −0.85 eV. It stays above half of that from −1.73 to −0.53 eV, which reaches beyond those 1.5 eV. Within 1.5 eV of the Fermi level it is lowest (0.000) at the upper end of that range.", "The remaining notes are on the crystal's structure and ground state.", "The Zn ions lie on a symmetry axis and, by a rough count from the net moment, may have their d level partly filled, and no run started from a Jahn–Teller distortion that alternates from ion to ion. So r²SCAN could have missed a gap that needs such a distortion, or an order of the orbitals or charges."]}, "run_times": {"this_property": ["Our DFT code, r²SCAN single point with density of states (8 atoms, 9×9×9 k-mesh, 16×16×16 k-mesh for the density of states, spin-polarised): 21 s on 16 vCPUs (AMD EPYC)."]}}